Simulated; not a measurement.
{"formula": "V3Ni4Si4", "space_group": "Immm", "property": "plasma frequency and Fermi velocity", "method": {"name": "r²SCAN", "program": "The DFT code and BoltzTraP2 26.3.1", "known_error": "In our tests on 28 metals, its plasma frequencies missed the measured ones by 13% in the median and were mostly too high, most of all in the magnets Fe and FeSn, at 1.7 and 2.6 times the measured."}, "notes": ["BoltzTraP2 interpolated the bands from 578 irreducible k-points. The sums over the Fermi surface are at 300 K, without spin–orbit coupling, averaged over magnetic domains. The plasma frequency is Drude's, unscreened. All electrons are taken to have one mean free path λ, which isn't calculated. Correlations that make electrons heavier are left out.", "These are the figures of the magnetic order that is given, and can change much with that order.", "The remaining notes are on the crystal's structure and ground state.", "r²SCAN can give a metal moments that are too large, or that the real one lacks, and can choose the wrong order."], "caution": "The crystal's structure or ground state is in some doubt; see the notes after the results.", "values": {"plasma_frequency_eV": 1.57, "rms_fermi_velocity_1e5_m_per_s": 1.74, "resistivity_times_mean_free_path_1e-16_ohm_m2": 36.1, "lowest_plasma_frequency_eV": 1.07, "highest_plasma_frequency_eV": 1.95, "resistivity_times_mean_free_path_along_best_axis_1e-16_ohm_m2": 23.1, "resistivity_times_mean_free_path_along_worst_axis_1e-16_ohm_m2": 76.2}, "structure": {"cell": {"a": 3.616, "b": 6.351, "c": 11.891}, "sites": [["V", "2a", 0, 0, 0], ["V", "4j", 0.5, 0, 0.3789], ["Ni", "8l", 0, 0.3049, 0.3249], ["Si", "4h", 0, 0.188, 0.5], ["Si", "4i", 0, 0, 0.2228]], "relaxed_in": "r²SCAN", "starting_structure": "a calculated one from the Alexandria database"}, "ground_state": {"method": "r²SCAN", "program": "dft", "energy_above_hull_meV_per_atom": 54, "magnetic_order": "antiferromagnetic"}, "notes_on_the_results": {"notes": ["The plasma frequency is 1.95 eV along b, 1.57 along a and 1.07 along c, with a root mean square of 1.57. On their own k-mesh, these sums have 0.39 states per eV and atom at the Fermi level.", "The resistivity times λ is 23.1 × 10⁻¹⁶ Ω m² along b, 37.5 along a and 76.2 along c, with a harmonic mean of 36.1.", "The remaining notes are on the crystal's structure and ground state.", "In its magnetic order, a distortion strains the crystal by up to 0.7% and shifts atoms by up to 0.01 Å, which is averaged out in the structure that is given."]}, "run_times": {"this_property": ["r²SCAN single point with band energies, 6 runs (22 atoms, 360 k-points, spin-polarised): from 48 s (bands at 82 k-points) to 2.8 min (bands at 320 k-points) on 16 vCPUs, summing to 10 min.", "BoltzTraP2, band interpolation and Boltzmann transport, 3 runs (22 atoms, 18 bands): from 7 s (262 irreducible k-points) to 8 s (578 irreducible k-points) on 4 vCPUs (AMD EPYC), summing to 23 s.", "Together these used 2.7 vCPU-hours."]}}